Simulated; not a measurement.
{"formula": "Ta3WMn4", "space_group": "Pmmm", "property": "orbital make-up of the electronic states", "method": {"name": "r²SCAN, with Löwdin's projections of the states", "program": "our DFT code", "known_error": "In our tests on 61 crystals, our DFT code and VASP agreed within 0.05 eV on a centre and 1 point on a share nine times in ten, but another choice of orbitals often changes a share by 10 to 60% of itself, and typically moves a centre by 0.1 eV, or by 0.3 for an early metal's d and 0.7 for a metal's p."}, "notes": ["Our DFT code projects the states on free atoms' orbitals, made orthogonal by Löwdin's method, and our own script averages over energy, so counts and shares are approximate.", "A shell's centre is the mean energy of the middle 80% of its filled states, over all its element's atoms, and its marks are the means around their 10% and 90% points. Its count includes its share of the bonds, so a formally empty shell has one too.", "Energies are from the Fermi level, and states are counted down to −12 eV, or −17 for Ta 5d and W 5d. A shell may have gaps between its marks, so its centre is a mean and needn't be a level. Weight in a distant band can pull a mark far out, and the centre too.", "Densities of states are of both spins, and are converged to about 5%, except beside narrow peaks and in dips. Those at the Fermi level are averaged over about 0.1 eV, so beside a steep edge they take in its tail.", "The rest of the states lies in shells that aren't named, such as most elements' outer s, or in no orbital, as between the atoms. Most metals' empty p shells aren't projected on, so their neighbours' counts and shares take in part of that weight.", "These states are calculated without spin–orbit coupling, which would split Ta 5d and W 5d."], "structure": {"cell": {"a": 3.027, "b": 4.284, "c": 8.562}, "sites": [["Ta", "1a", 0, 0, 0], ["Ta", "2r", 0, 0.5, 0.2517], ["W", "1c", 0, 0, 0.5], ["Mn", "1f", 0.5, 0.5, 0], ["Mn", "1h", 0.5, 0.5, 0.5], ["Mn", "2s", 0.5, 0, 0.2554]], "relaxed_in": "r²SCAN", "starting_structure": "a calculated one from the Alexandria database"}, "values": {"filled_shells": {"Ta 5d": {"electrons_per_atom": 4.0, "centre_eV": -3.22, "lower_mark_eV": -5.1, "upper_mark_eV": -1.6}, "W 5d": {"electrons_per_atom": 4.9, "centre_eV": -3.55, "lower_mark_eV": -5.3, "upper_mark_eV": -1.7}, "Mn 3d": {"electrons_per_atom": 5.9, "centre_eV": -2.36, "lower_mark_eV": -4.3, "upper_mark_eV": -1.1}}, "states_at_the_fermi_level_per_eV_per_atom": 0.3, "mean_states_per_eV_per_atom_in_ranges_from_the_fermi_level": {"−1.5 to 0 eV": 0.55, "−0.3 to 0 eV": 0.27, "0 to 0.3 eV": 0.39, "0 to 1.5 eV": 1.44}, "shares_at_the_fermi_level_percent": {"Mn 3d": 48, "Ta 5d": 23, "W 5d": 17, "the rest": 11}, "states_at_the_fermi_level_per_eV_per_atom_of_its_element": {"Ta 5d": 0.19, "W 5d": 0.42, "Mn 3d": 0.29}}, "ground_state": {"method": "r²SCAN", "program": "our DFT code", "energy_above_hull_meV_per_atom": 74, "magnetic_order": "none"}, "notes_on_the_results": {"notes": ["Within 1.5 eV of the Fermi level the density of states, per eV and atom and averaged over about 0.1 eV, is highest (2.29) at +0.75 eV. Within 1.5 eV of the Fermi level it is lowest (0.24) at −0.40 eV."]}, "run_times": {"this_property": ["Our DFT code, r²SCAN single point with density of states (8 atoms, 384 k-points, 2,640-point k-mesh for the density of states): 18 s on 16 vCPUs (AMD EPYC)."]}}